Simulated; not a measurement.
{"formula": "TmPt3", "space_group": "Pm-3m", "property": "relaxed structure and ground state", "method": {"name": "BLYP", "program": "our DFT code", "in_general": "The crystal is relaxed with density functional theory in our DFT code, a plane-wave PAW code, using BLYP, a GGA functional, with spin. DFT starts from a learned potential's guess (PET-MAD or PET-OMat) where that lies near the starting structure, and from the starting structure too where the guess goes far. A few collinear magnetic orders are tried wherever a moment survives, and the relaxation keeps the starting symmetry unless such an order lowers it. All this is at 0 K, for perfectly ordered crystals, without zero-point energy, spin–orbit coupling, a Hubbard U or long-range dispersion forces.", "caveats": ["Holding 4f in the core can leave false steps in formation energy against La and Lu, which keep it in the valence. We haven't measured them in BLYP. A frozen 4f shell overstates the lanthanides' contraction. In our r²SCAN tests against measured cells, insulators' volumes were typically 2% too large with Pr or Nd and 1 to 2% too small with Dy to Tm, against 0.5% too large with Y, La or Lu.", "Our PAW files hold the 4f electrons of Tm in the core, as those of a trivalent ion, so its 4f moments and levels are left out unless a method treats that shell by name."]}, "notes": ["Tm is calculated as trivalent, with its 4f electrons held in the core, so their moment and levels are left out. Its PAW file is pslibrary's, regenerated by Quantum ESPRESSO 7.5's atomic code with an added f projector that was set by agreement with VASP.", "Holding 4f in the core can leave false steps in formation energy against La and Lu, which keep it in the valence. We haven't measured them in BLYP. A frozen 4f shell overstates the lanthanides' contraction. In our r²SCAN tests against measured cells, insulators' volumes were typically 2% too large with Pr or Nd and 1 to 2% too small with Dy to Tm, against 0.5% too large with Y, La or Lu."], "values": {"volume_Å3_per_atom": 18.14, "density_g_per_cm3": 17.26, "formation_energy_eV_per_atom": -1.121, "band_gap_eV": 0.0, "magnetic_order_without_4f_moments": "none"}, "structure": {"cell": {"a": 4.171}, "sites": [["Tm", "1a", 0, 0, 0], ["Pt", "3c", 0, 0.5, 0.5]], "relaxed_in": "BLYP", "starting_structure": "a measured one from the Crystallography Open Database", "before_relaxation": {"space_group": "Pm-3m", "cell": {"a": 4.04}, "sites": [["Tm", "1a", 0, 0, 0], ["Pt", "3c", 0, 0.5, 0.5]]}}, "measured": ["Measured at an unlisted temperature: a = 4.040 Å (Erdmann and Keller, Journal of Solid State Chemistry 7, 40, 1973; COD 1523571). The relaxed volume is 10.1% larger."], "notes_on_the_results": {"notes": ["Relaxed TmPt₃: space group Pm-3m, 4 atoms in the primitive cell, 18.14 Å³ per atom, 17.26 g/cm³", "Neighbours: Tm has 12 Pt at 2.95 Å [cuboctahedron]. Pt has 4 Tm at 2.95 Å and 8 Pt at 2.95 Å [cuboctahedron].", "Formation energy: −1.121 eV per atom, from hcp Tm (space group P6_3/mmc) and fcc Pt (space group Fm-3m).", "Magnetism: no moments. No lower state came from starting with parallel or opposed spins. Tm's 4f moment is left out, since its 4f electrons are held in the core.", "Band gap (BLYP): none, so it is a metal. The density of states at the Fermi level, averaged over about 0.1 eV, is 0.83 per eV per atom."]}, "run_times": {"this_calculation": ["Our DFT code, BLYP single point, 11 runs: from 1 s (4 atoms, 432 k-points, light settings) to 13 s (8 atoms, 216 k-points, spin-polarised, light settings) on 4 vCPUs (AMD EPYC), summing to 55 s.", "Our DFT code, BLYP relaxation, 2 runs (4 atoms): 16 s (2,916 k-points, 4 steps) and 17 s (9×9×9 k-mesh, 8 steps) on 4 vCPUs (AMD EPYC).", "Our DFT code, BLYP single point with band energies (4 atoms, 686 k-points, bands at 118 k-points): 4 s on 4 vCPUs (AMD EPYC).", "Together these used 6.1 vCPU-minutes."]}}